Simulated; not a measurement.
{"formula": "RbCuCrF6", "space_group": "C2", "property": "refractive index and optical absorption", "method": {"name": "r²SCAN+U by independent particles, moved to HSE06's gap, without excitons, local fields, phonons or spin–orbit coupling", "program": "dft", "known_error": "We have no test on magnets, and in our tests on 54 other crystals with direct gaps over 1.2 eV, it missed the refractive index measured below the gap by 3% on average."}, "notes": ["The onsets share the error of HSE06's gap. In our tests on 44 magnetic insulators of 3d metals, HSE06 missed the measured gap, mostly an edge of absorption, by 0.7 eV on average, and was usually too wide.", "The remaining notes are on the crystal's structure and ground state.", "r²SCAN+U can choose the wrong magnetic order, or give one to a crystal that really has none."], "caution": "Some of these results are doubtful; see the notes after them.", "structure": {"cell": {"a": 9.938, "b": 10.535, "c": 6.962, "beta": 132.36}, "sites": [["Rb", "2a", 0, 0, 0], ["Rb", "2b", 0, 0.2676, 0.5], ["Cu", "4c", 0.0001, 0.6655, 0.253], ["Cr", "4c", 0.2495, 0.9193, 0.7481], ["F", "2a", 0, 0.3664, 0], ["F", "2a", 0, 0.7296, 0], ["F", "2b", 0, 0.5942, 0.5], ["F", "2b", 0, 0.9756, 0.5], ["F", "4c", 0.1973, 0.7892, 0.8811], ["F", "4c", 0.2068, 0.5519, 0.391], ["F", "4c", 0.2132, 0.8094, 0.5025], ["F", "4c", 0.2205, 0.5328, 0.0156]], "relaxed_in": "r²SCAN+U (U = 1 eV on Cr)", "starting_structure": "a calculated one from the Materials Project"}, "values": {"refractive_index_at_long_wavelengths": 1.48, "electronic_permittivity": 2.18, "refractive_index_at_589_nm": 1.49, "refractive_index_at_589_nm_by_polarisation": {"nearly perpendicular to the bc plane": 1.46, "along b": 1.48, "at 8° from c": 1.52}, "birefringence_at_long_wavelengths": 0.051, "birefringence_at_589_nm": 0.057, "abbe_number": 59, "onset_of_direct_absorption_at_1_per_μm_eV": 4.86, "onset_above_band_gap_eV": 0.68, "onset_of_direct_absorption_at_10_per_μm_eV": 5.54, "direct_absorption_at_589_nm_per_μm": 0, "efficiency_of_an_ideal_solar_cell_0.5_μm_thick_by_direct_absorption_percent": 0.0}, "ground_state": {"method": "r²SCAN+U", "program": "dft", "energy_above_hull_meV_per_atom": 15, "magnetic_order": "antiferromagnetic"}, "notes_on_the_results": {"notes": ["Every transition is moved up by 3.08 eV, which makes the least direct gap 4.19 eV, as in HSE06. That is also its band gap.", "The transition across r²SCAN+U's least direct gap is forbidden or nearly so: its Kane energy 2|p|²/m is under 0.01 eV. No transition at that point up to 3.0 eV higher has a mean Kane energy of 1 eV.", "Direct absorption that is under 1 per μm, but can still matter in a thick piece, begins at the least direct gap of 4.19 eV.", "Some polarisation reaches 1 per μm at 4.20 eV, but from 4.27 to 4.62 eV none does, and only at 4.90 eV do they all. The first polarisation lies at 30° from c and the last nearly perpendicular to the ab plane, 4° apart. In between, the strongest absorption falls back to 0.00 per μm, at 4.43 eV.", "Up to 11 eV, the mean ε₂, smoothed by 0.1 eV, has peaks of 0.46 at 5.6 eV, 0.38 at 6.8 eV and 0.59 at 7.9 eV.", "The shift exceeds the gap that it corrects, so the strength of the absorption near the edge is uncertain. Where that absorption is strong, the index is uncertain too, even at long wavelengths. In a magnet one shift for all transitions is crude, and those within an ion's own shell, which colour many such crystals, are missing.", "A weaker band lies below the main absorption, and the onset at 1 per μm may be either's.", "The remaining notes are on the crystal's structure and ground state.", "The crystal's relaxation began in space group Imma with 18 atoms in the primitive cell, and didn't keep that symmetry.", "The crystal lies 15 meV per atom above another structure of this formula, one built by analogy with a form of KCuCrF₆, in space group P2_1/c.", "The crystal has moments on Cu, which has no U, and in our tests on such compounds the gap in r²SCAN+U was typically a third of HSE06's."]}, "run_times": {"this_property": ["HSE06 single point with band energies (36 atoms, 16 k-points, bands at 3 k-points, spin-polarised): 1.9 min on 32 vCPUs (Intel Xeon).", "r²SCAN+U single point with independent-particle optics (36 atoms, 96 k-points, 48-point k-mesh for the optics, 301 bands, k·p interpolation between the k-points, spin-polarised): 1.9 min on 16 vCPUs (AMD EPYC).", "r²SCAN+U single point with independent-particle optics (36 atoms, 96 k-points, 1 k-point for the optics, 67 empty bands, spin-polarised): 3.4 min on 16 vCPUs (Intel Xeon).", "Together these used 2.4 vCPU-hours."]}}